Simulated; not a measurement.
{"formula": "KNa2FeO3", "space_group": "Pnma", "property": "surface energy and band edges", "of": {"face": "(1 0 0)", "termination": "half a plane of Na4O2, with KFeO at 1.08 Å beneath it as cut"}, "method": {"name": "r²SCAN+U (U = 2.5 eV on Fe) on a slab, with HSE06 for the band edges that are marked so", "program": "dft", "known_error": "Magnets with a gap are untested, and on ten faces of other crystals ionisation energies were on average 0.8 eV too low in r²SCAN and 0.4 eV off in HSE06, and up to 1.7 and 1.1 too low. No slab in those tests had a U."}, "notes": ["The slab was started in the crystal's magnetic order, and no other was tried at the face.", "The band edges are the crystal's own, and leave out the face's states in the gap.", "The moments are sizes, for each element's outermost atoms, however deep those lie. Each is within a sphere whose radius is about 0.4 of its atom's shortest bond, so a change in that bond at the face changes the value by that alone.", "The cut leaves half of one plane on each side, and a face that ends in a whole plane can have very different values.", "The cut breaks 12.7 Na–O (2.30 to 2.77 Å), 9.5 K–O (2.72 to 2.87 Å) and 3.2 Fe–O (1.91 Å) bonds per nm², for the two new faces together.", "With a U, the d or f electrons at a face may have several states, and no other was sought.", "The slab is bare and stoichiometric. A learned potential (PET-OMat) chose its cut and starting positions, from which r²SCAN+U relaxed it, with its middle held. A reconstruction may have been missed.", "The remaining notes are on the crystal's structure and ground state.", "In our tests on oxides, the gap in r²SCAN with a U missed measured ones by 0.5 eV on average, and was about as often too wide as too narrow.", "r²SCAN+U can choose the wrong magnetic order, or give one to a crystal that really has none."], "caution": "Some of these results are doubtful; see the notes after them.", "structure": {"cell": {"a": 6.525, "b": 6.216, "c": 10.149}, "sites": [["K", "4c", 0.1616, 0.25, 0.4649], ["Na", "8d", 0.0104, 0.0088, 0.7691], ["Fe", "4c", 0.1691, 0.25, 0.0106], ["O", "4a", 0, 0, 0], ["O", "4c", 0.282, 0.25, 0.1785], ["O", "4c", 0.3361, 0.25, 0.8624]], "relaxed_in": "r²SCAN+U (U = 2.5 eV on Fe)", "starting_structure": "a measured one from the Crystallography Open Database", "slab": {"atoms": 84, "thickness_A": 19.6, "surface_cell": {"a": 6.22, "b": 10.15, "gamma": 90.0}}}, "values": {"surface_energy_J_per_m2": 0.9, "ionisation_energy_eV": 3.31, "electron_affinity_eV": 0.15, "ionisation_energy_hse06_eV": 4.1, "electron_affinity_hse06_eV": -0.01, "gap_at_face_eV": 1.34, "filled_surface_states_above_valence_top_eV": 0.27, "empty_surface_states_below_conduction_bottom_eV": 1.56, "tensile_surface_stress_averaged_over_directions_N_per_m": -0.1, "outer_atoms_move_out_from_slab_middle_A": {"Na": {"least": -0.33, "greatest": -0.02}, "O": -0.12}, "moment_within_spheres_of_topmost_atoms_μB": {"Fe": 3.52}, "their_moment_within_spheres_in_the_crystal_μB": {"Fe": 3.65}}, "ground_state": {"method": "r²SCAN+U", "program": "dft", "energy_above_hull_meV_per_atom": 0, "magnetic_order": "antiferromagnetic"}, "notes_on_the_results": {"notes": ["Relaxing moves Na atoms by up to 1.1 Å, so the values are of a face that has rearranged, and may no longer end as it was cut."]}, "run_times": {"this_property": ["The learned potential PET-OMat, first guess at the structure, which DFT may not use (28 atoms): 22 s on 4 vCPUs (Intel Xeon).", "The learned potential PET-OMat, screening and relaxations of candidate slabs, 4 runs: from 85 s (at most 96 atoms, 1 face) to 5.7 min (at most 96 atoms, 9 faces) on 16 vCPUs (Intel Xeon), summing to 14 min.", "r²SCAN+U relaxation in a fixed cell, 8 runs (spin-polarised, cell with vacuum): from 40 s (56 atoms, 9 k-points, 4 steps) to 3.4 min (140 atoms, 4 k-points, 5 steps) on 16 vCPUs, summing to 12 min.", "r²SCAN+U single point, 14 runs (spin-polarised): from 16 s (28 atoms, 36 k-points) to 2.8 min (84 atoms, 8 k-points, cell with vacuum) on 16 vCPUs, summing to 15 min.", "r²SCAN+U single point (28 atoms, 32 k-points, spin-polarised): 86 s on 4 vCPUs (Intel Xeon).", "r²SCAN+U single point with band energies, 4 runs (spin-polarised, cell with vacuum): from 2.3 min (84 atoms, 8 k-points, bands at 17 k-points) to 5.2 min (140 atoms, 6 k-points, bands at 14 k-points) on 16 vCPUs (AMD EPYC), summing to 13 min.", "r²SCAN+U single point with band energies, 2 runs (28 atoms, 18 k-points, bands at 1 k-point, spin-polarised): 51 to 54 s each on 4 vCPUs (Intel Xeon).", "HSE06 single point with band energies (28 atoms, 18 k-points, bands at 4 k-points, spin-polarised): 59 s on 16 vCPUs (AMD EPYC).", "HSE06 single point, 4 runs (4 k-points, spin-polarised, cell with vacuum): from 86 s (56 atoms) to 3.4 min (84 atoms) on 16 vCPUs (AMD EPYC), summing to 9.1 min.", "Together these used 17 vCPU-hours.", "These runs were for 4 cuts of its faces together."]}}